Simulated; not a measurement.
{"property": "capture of carriers at a defect's level", "host": "monoclinic HfO₂", "formula": "HfO2", "space_group": "P2_1/c", "defect": "Sc on a site of Hf next to Ta on a site of Hf", "symbol": "Sc_Hf–Ta_Hf", "level": "(0/-1)", "series": ["Capture at the levels of Sc_Hf–Ta_Hf in monoclinic HfO₂", "Capture at the (0/-1) level of Sc_Hf in monoclinic HfO₂, alone and with a neighbouring defect", "Capture at the (0/-1) level of Ta_Hf in monoclinic HfO₂, alone and with a neighbouring defect"], "method": "Every value is calculated by DFT, and not measured, in our plane-wave PAW DFT code. Each is under its method's name: the screened hybrid HSE06; DD-r²SCAN, which is r²SCAN with a share of 1/ε∞ = 0.22 of unscreened exact exchange; the middle-range hybrid HISS; or plain r²SCAN, whose gap is too narrow. The cell has 144 sites, on r²SCAN's lattice, with one mean-value k-point and smooth cutoffs centred on 510 eV (HSE06 and HISS) and 540 eV (DD-r²SCAN and r²SCAN). Each charge's start came from a search of many sites, shapes and spins in r²SCAN and HSE06, on an earlier build. HSE06 relaxed those starts. To find two states that a downhill path joins, one charge's structure is then given the other charge and relaxed. Each method relaxed both states at those spins, and followed each along the line through the minima, with closed shells kept unpolarised. Lower electronic states were searched for at both minima's structures, and not at the other points. The points take a looser SCF tolerance than the default, which moved a test's energy by under 0.2 meV. Where the carrier leaves its orbital on the defect, the difference of the two curves is extended as a straight line. Levels have Kumagai and Oba's correction (Phys. Rev. B 89, 195205), and count from that method's own band edges. The ions beyond the cell are added, as a second vibration that a point charge displaces, to the relaxation energies, Huang–Rhys factors, light, barriers and cross-sections. Cross-sections follow Alkauskas, Yan and Van de Walle (Phys. Rev. B 90, 075202), on each method's anharmonic curves. All take HSE06's electron–phonon coupling with the bands within 26 meV of the edge, uncorrected for the cell's charge, and a point charge's Sommerfeld factor at HSE06's harmonic mean mass. That analysis is by our own code. There is no spin–orbit coupling, dispersion term, vibrational entropy or narrowing of the gap by vibrations.", "lab_check": {"result": "This kind missed most of the marks that were set before it was compared with measurements. Only its levels passed. The figures are HSE06's, mostly for Si, Ge and GaN, and no gate oxide or silicon nitride was checked.", "levels": "Passed in HSE06 and DD-r²SCAN, and missed in the other two. 55 of 57 were found, and missed by 0.13 eV on average (10% of the gap), and by up to 0.67. DD-r²SCAN's missed by 0.13, HISS's by 0.18 and r²SCAN's by 0.28. Differences within a host missed by 0.14 eV, which is 90% of their mean size, though those over 0.2 eV had the right sign in 93% of pairs. The only three in oxides (Ga₂O₃ and ZnO) were all about 0.4 eV too shallow (34 to 71% of their depth). HSE06's gaps of GaN and AlN are 8% too narrow, and the other hybrids' 5 to 16% too wide. Oxides' gaps may be further off.", "relaxation_energies": "Missed. 20 were too large by 0.17 eV on average (53% of the measured mean), as an offset and not a factor, and the other hybrids' were larger still. In GaN about 0.07 eV of that comes from how the measured ones are defined. Changes within a host were good to 28%, and those over 0.1 eV had the right sign in 96% of pairs. Ten phonon energies were 37% too low, largely as they leave out the ions beyond the cell.", "light": "Missed. All 16 energies were too low, by 0.45 eV on average (17%; DD-r²SCAN's missed by 12% and HISS's by 11%) and by up to 1.3 in ZnO, though changes over 0.2 eV within a host all had the right sign. Ten widths in GaN were within 11% on average, but their order was unreliable.", "cross_sections": "Missed badly. 30 of 44 got a value. The 16 that release under three times their relaxation energy were off by a median factor of 10, and by up to 10⁵. The other 14 were off by a median factor of about 6,000, and by up to 10¹⁰ or more, nearly all too low, as were all 7 at attractive centres.", "barriers": "Missed. The cross-sections' own had a value for only 11, which missed by 0.02 eV on average, or as much as their size. Of the 16 classical barriers on the curves, 8 were under 0.1 eV, and the rest were 0.12 to 2.3 eV. So a high barrier or a small cross-section here doesn't show that the real capture is slow."}, "known_error": "A random sample, of 69 levels of 25 defects, was repeated in HSE06 in a cell about twice as large, at one k-point. In gaps over 2 eV the levels moved by 0.3% of the gap on average, the relaxation energies by 1.5% of their mean and the barriers by 5% of theirs. In narrower gaps those were 1.3%, 7% and 27%, the last mostly in a few cases. Cross-sections typically moved under twofold, but at worst by over 10⁵ (in Ge). By the later, fuller set of those repeats, about one in nine distances between the minima, and one in seven Huang–Rhys factors, moved by 10% or more. Searching 26 crossings in all coordinates changed their barriers by about 20% of their mean, and lowered 5 by over 0.1 eV. In a small cell, VASP's HSE06 repeated 172 sums of the two relaxation energies to 0.3% of their mean in the wider gaps, and to 0.5% in the narrower. In one more it ended in another electronic state, and was 55% higher. A barrier that rests on an extended curve is rough. Searching 61 defects again, with three times the random moves, found a lower state at 7 of their 183 stable charges (4%).", "definitions": "Q is the mass-weighted distance along the straight line from the higher charge's minimum (x = 0) to the lower's (x = 1). A charge's relaxation energy is its energy at the other's structure above its own minimum. Its phonon energy is from the cell's curvature along Q about that minimum, and its Huang–Rhys factor counts the phonons in its relaxation. A barrier on the curves is the least classical energy at which the two states meet, with the carrier at its band's edge. Tunnelling or a crossing off the line can make a real activation energy far lower, and a repulsive centre's field adds to it. Marcus's is (released − λ)²/4λ, for the mean relaxation energy λ, where the two are within twofold. A capture is inverted if it releases more than the final charge's relaxation energy. Light's energies are vertical ones, between the level and that band's edge. They're given where they lie in the gap and both charges keep the carrier on the defect, and don't show that it glows. A width is at half height, for a Gaussian. It takes one vibration along the line for all those in the cell, and so is narrower than they would give wherever soft and stiff ones both take part. A cross-section is for direct capture by many phonons alone, into one final structure, and is the coefficient over √(3kT/m), with the density-of-states mass. It leaves out capture through excited or hydrogen-like states, other vibrations, Auger capture and light, so a real one can be far larger. The carrier is taken to be in its band, though many oxides trap holes by themselves. A host's atom between the sites, with an empty site beside it, has sometimes just swung aside by about 1 Å, with its bonds whole. A small v is a vacancy.", "notes_with_values_in_HSE06_unless_they_name_another_method": ["In this host HSE06 traps a hole with no defect, about 0.11 eV from its band's edge. So a defect binds one only by as much as its level is deeper than that."], "band_gap_eV": {"HSE06": 5.72, "DD-r²SCAN": 6.58, "HISS": 6.58, "r²SCAN": 4.59}, "level_above_valence_band_eV": {"HSE06": 4.81, "DD-r²SCAN": 5.21, "HISS": 5.33, "r²SCAN": 4.08}, "distance_between_the_minima_u½Å": {"HSE06": 1.42, "DD-r²SCAN": 1.4, "HISS": 1.34, "r²SCAN": 1.4}, "longest_move_of_an_atom_Å": {"HSE06": 0.12, "DD-r²SCAN": 0.12, "HISS": 0.11, "r²SCAN": 0.12}, "part_of_each_relaxation_energy_from_ions_beyond_the_cell_eV": 0.28, "states": [{"charge": 0, "net_spin_μB": 0, "structure_in_HSE06": "One Sc lies on a 7-fold site of Hf, with 7 O at 2.05 to 2.31 Å. One Ta lies on a 7-fold site of Hf, with 7 O at 1.92 to 2.22 Å. Those two atoms are 3.26 Å apart.", "relaxation_energy_eV": {"HSE06": 0.9, "DD-r²SCAN": 0.94, "HISS": 0.98, "r²SCAN": 0.8}, "phonon_energy_meV": {"HSE06": 52, "DD-r²SCAN": 54, "HISS": 58, "r²SCAN": 48}, "Huang_Rhys_factor": {"HSE06": 15.0, "DD-r²SCAN": 16.0, "HISS": 15.0, "r²SCAN": 14.0}}, {"charge": -1, "net_spin_μB": 1, "structure_in_HSE06": "One Sc lies on a 7-fold site of Hf, with 7 O at 2.05 to 2.34 Å. One Ta lies on a 7-fold site of Hf, with 7 O at 2.02 to 2.24 Å. Those two atoms are 3.24 Å apart.", "relaxation_is_a_rough_one_from_an_extended_curve_in": "r²SCAN", "relaxation_energy_eV": {"HSE06": 0.84, "DD-r²SCAN": 0.9, "HISS": 0.95, "r²SCAN": 0.71}, "phonon_energy_meV": {"HSE06": 49, "DD-r²SCAN": 51, "HISS": 55, "r²SCAN": 44}, "Huang_Rhys_factor": {"HSE06": 15.0, "DD-r²SCAN": 15.0, "HISS": 15.0, "r²SCAN": 13.0}}], "electron_capture": {"reaction": "Sc_Hf–Ta_Hf(0) + e⁻ → Sc_Hf–Ta_Hf(-1)", "centre": "neutral", "energy_released_eV": {"HSE06": 0.91, "DD-r²SCAN": 1.37, "HISS": 1.25, "r²SCAN": 0.5}, "barrier_rests_on_an_extended_curve_in": "HSE06, DD-r²SCAN and r²SCAN", "barrier_on_the_curves_eV": {"HSE06": 0.0, "DD-r²SCAN": 0.07, "HISS": 0.03, "r²SCAN": 0.02}, "Marcus's_barrier_eV": {"HSE06": 0.0, "DD-r²SCAN": 0.06, "HISS": 0.02, "r²SCAN": 0.02}, "emitted_light_eV": {"HSE06": 0.06, "DD-r²SCAN": 0.47, "HISS": 0.3}, "absorbed_light_that_frees_the_carrier_eV": {"HSE06": 1.8, "DD-r²SCAN": 2.32, "HISS": 2.23, "r²SCAN": 1.31}, "direct_multiphonon_cross_section_at_300_K_cm²": {"HSE06": 1.2e-14, "DD-r²SCAN": 2.9e-15, "HISS": 6e-15, "r²SCAN": 6.9e-15}, "its_range_among_the_hybrids_in_decades": 0.6, "in_HSE06": {"coupling_eV_per_u½Å": 0.045, "coupling_taken_at": "Sc_Hf–Ta_Hf(-1)", "Sommerfeld_factor_at_300_K": 1.0, "coefficient_at_300_K_cm³_per_s": 1.1e-07, "cross_section_cm²": {"150 K": 1.7e-14, "450 K": 8.7e-15}, "its_activation_energy_near_300_K_eV": -0.02}}, "hole_capture": {"reaction": "Sc_Hf–Ta_Hf(-1) + h⁺ → Sc_Hf–Ta_Hf(0)", "centre": "attractive", "energy_released_eV": {"HSE06": 4.81, "DD-r²SCAN": 5.21, "HISS": 5.33, "r²SCAN": 4.08}, "barrier_on_the_curves_eV": {"HSE06": "over 2.5", "DD-r²SCAN": "over 2.5", "HISS": "over 2.5", "r²SCAN": "over 2.5"}, "Marcus's_barrier_eV": {"HSE06": "over 2.5", "DD-r²SCAN": "over 2.5", "HISS": "over 2.5", "r²SCAN": "over 2.5"}, "emitted_light_eV": {"HSE06": 3.92, "DD-r²SCAN": 4.26, "HISS": 4.35, "r²SCAN": 3.28}, "its_width_at_0_K_eV": {"HSE06": 0.55, "DD-r²SCAN": 0.57, "HISS": 0.59, "r²SCAN": 0.52}, "absorbed_light_that_frees_the_carrier_eV": {"HSE06": 5.66, "DD-r²SCAN": 6.11, "HISS": 6.27}, "doubts_on_the_cross_section": "In HSE06 the capture releases over three times its relaxation energy, where one vibration gives far too little, and other routes usually take over. An attractive centre often captures much faster through its hydrogen-like states.", "direct_multiphonon_cross_section_at_300_K_cm²": {"HSE06": "under 1e-24", "DD-r²SCAN": "under 1e-24", "HISS": "under 1e-24", "r²SCAN": "under 1e-24"}, "in_HSE06": {"coupling_eV_per_u½Å": 0.012, "coupling_taken_at": "Sc_Hf–Ta_Hf(0)", "Sommerfeld_factor_at_300_K": 15.0}}, "agreement_between_methods": {"the_level_lies": {"in the gap's upper half": "HSE06, DD-r²SCAN, HISS and r²SCAN"}, "the_lower_barrier_on_the_curves_is": {"the electron's": "HSE06, DD-r²SCAN, HISS and r²SCAN"}, "the_electron's_capture_is": {"inverted": "HSE06, DD-r²SCAN and HISS", "not inverted": "r²SCAN"}, "the_hole's_capture_is": {"inverted": "HSE06, DD-r²SCAN, HISS and r²SCAN"}, "range_of_λ_among_the_hybrids_as_percent_of_its_mean": 10}, "atoms_in_HSE06": {"orbital_that_takes_the_carrier": "By Löwdin's projections at x = 0.5 and one k-point, which can make like atoms differ, it has 68% on Ta1 (mostly d), and 2% on the half of the atoms that is furthest from the defect.", "bonds_and_near_distances_that_change_most_Å_from_0_to_-1": ["O1–Ta1 1.924 → 2.021", "Hf2–O5 2.308 → 2.227", "Hf1–O1 2.088 → 2.008", "O5–Ta1 2.085 → 2.164", "O2–Ta1 1.942 → 2.018", "O6–Ta1 2.103 → 2.179"], "columns": "atom | place at x = 0, in Å from the defect's middle | move to x = 1, in Å | moments at x = 0 and 1, in μB | Bader charges likewise", "nearest_atoms": ["Sc1 | 1.21 -0.22 1.08 | -0.01 -0.01 -0.03 | 0.00 0.01 | 2.18 2.18", "Ta1 | -1.21 0.22 -1.08 | -0.03 0.01 0.02 | 0.00 0.69 | 3.10 2.68", "O1 | 0.37 -0.86 -0.87 | 0.06 -0.03 0.03 | 0.00 0.03 | -1.30 -1.33", "O2 | -0.09 1.65 -1.78 | 0.03 0.03 -0.05 | 0.00 0.03 | -1.32 -1.34", "O3 | -0.55 0.83 0.72 | -0.03 -0.01 0.03 | 0.00 0.01 | -1.32 -1.33", "O4 | 0.05 -1.75 1.80 | 0.00 0.00 0.01 | 0.00 0.00 | -1.36 -1.36", "O5 | -1.87 -1.21 -2.44 | 0.01 -0.05 -0.06 | 0.00 0.02 | -1.39 -1.40", "O6 | -2.78 1.28 -0.17 | -0.09 0.04 0.07 | 0.00 0.03 | -1.39 -1.40", "O7 | 1.88 1.25 2.51 | 0.00 0.00 0.00 | 0.00 0.00 | -1.41 -1.41", "O8 | 2.75 -1.36 0.07 | 0.05 0.00 0.01 | 0.00 0.00 | -1.41 -1.41", "O9 | -2.34 1.22 -2.69 | -0.02 0.01 -0.01 | 0.00 0.01 | -1.39 -1.40", "O10 | -2.30 -1.31 0.10 | -0.02 -0.03 0.02 | 0.00 0.02 | -1.40 -1.40", "O11 | 2.31 1.34 -0.13 | 0.01 0.00 0.00 | 0.00 0.00 | -1.40 -1.40", "O12 | 2.39 -1.30 2.74 | 0.00 0.00 0.00 | 0.00 0.00 | -1.40 -1.41", "Hf1 | 1.65 -2.38 -1.53 | -0.01 0.02 0.01 | 0.00 0.02 | 2.78 2.75", "Hf2 | -0.80 -2.82 -3.70 | -0.01 0.01 0.00 | 0.00 0.01 | 2.77 2.77"]}, "curves_in_HSE06": {"columns": "x | Q in u½Å | the cell's energy in eV above its own minimum, of Sc_Hf–Ta_Hf(0) | of Sc_Hf–Ta_Hf(-1). Brackets mark a point that the curve leaves out, as one charge's electrons are changing their state there or before it, and a dash one that wasn't obtained.", "points": ["-1.92 | -2.72 | 2.615 | –", "-1.43 | -2.03 | 1.412 | –", "-0.95 | -1.35 | 0.610 | –", "-0.47 | -0.67 | 0.145 | (1.116)", "0.00 | 0.00 | 0.000 | 0.560", "0.25 | 0.35 | 0.039 | 0.319", "0.50 | 0.71 | 0.156 | 0.143", "0.75 | 1.06 | 0.347 | 0.036", "1.00 | 1.42 | 0.612 | 0.000", "1.50 | 2.12 | 1.346 | 0.141", "2.02 | 2.86 | 2.423 | 0.600", "2.56 | 3.63 | 3.834 | 1.400", "3.13 | 4.43 | 5.648 | 2.601"]}, "host_crystal": {"primitive_cell_Å": ["5.1136 0.0000 -0.0068", "0.0000 5.1816 0.0000", "-0.8647 0.0000 5.2237"], "supercell_matrix": [[-1, 2, -1], [1, 2, 1], [2, -1, -1]], "nearest_image_Å": 12.4, "means_over_directions_in_r²SCAN": {"optical_permittivity": 4.55, "static_permittivity": 17.6, "mean_longitudinal_optical_phonon_meV": 83}, "masses_of_one_band_and_valley_in_HSE06": {"electron": {"density_of_states": 1.6, "harmonic_mean": 1.3}, "hole": {"density_of_states": 3.1, "harmonic_mean": 2.7}}}, "run_times": ["HSE06 relaxation and search for lower electronic states in our DFT code, 3 runs (144 atoms): 28 to 49 s each on one H100.", "HSE06 in our DFT code: both charges' relaxations, the points of both curves, and the searches for lower electronic states (144 atoms): 268 s on one H100.", "HSE06 relaxation of the perfect supercell, and band edges in the primitive cell, in our DFT code (144 atoms): 19 s on one H200.", "HSE06 electron–phonon couplings with the band edges in our DFT code (144 atoms): 184 s on one H100.", "DD-r²SCAN in our DFT code: both charges' relaxations, the points of both curves, and the searches for lower electronic states (144 atoms): 346 s on one H100.", "DD-r²SCAN relaxation of the perfect supercell, and band edges in the primitive cell, in our DFT code (144 atoms): 17 s on one H200.", "HISS in our DFT code: both charges' relaxations, the points of both curves, and the searches for lower electronic states (144 atoms): 385 s on one H100.", "HISS relaxation of the perfect supercell, and band edges in the primitive cell, in our DFT code (144 atoms): 49 s on one H200.", "r²SCAN in our DFT code: both charges' relaxations, the points of both curves, and the searches for lower electronic states (144 atoms): 1,024 s on 32 vCPUs (Intel Xeon 6975P-C).", "r²SCAN relaxation of the perfect supercell, and band edges in the primitive cell, in our DFT code (144 atoms): 20 s on 32 vCPUs (AMD EPYC)."]}